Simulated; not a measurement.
{"formula": "C10H8N6Se2Zn", "space_group": "Cmce", "property": "point defect", "of": {"defect": "S on N's site", "site": ["N", "8f", 0, 0.1021, 0.86]}, "method": {"name": "r²SCAN+rVV10 supercell at one k-point, searched from several starting structures in PBEsol, relaxed in VASP, given its energies by single points in our DFT code, corrected for its size, and set against HSE06's band edges", "program": "VASP 6.6.1 for the supercells' structures, with our DFT code for their energies, our DFT code for the band edges and the permittivity, and pydefect 0.10.1 for the correction", "known_error": "Twenty donors' levels were 0.15 eV from measured ones on average, but the seven deeper than 0.1 eV were 0.4 off and the worst 1.4; formation energies were 0.5 eV off for Schottky and Frenkel pairs, nearly all in halides, and a like calculation of neutral oxygen vacancies was 0.8 eV off. All those tests but the oxygen vacancies' had VASP's energies for the supercells, and not our DFT code's. The cells weren't relaxed again in our DFT code, which would usually change the energies only slightly. A capture's relaxation and emission peak are more sensitive to that."}, "notes": ["Charges from +1 to −1 were calculated, in a supercell of 108 atoms whose images lie 9.4 Å apart. There, at one mean-value k-point, away from Γ, VASP relaxed eleven defect structures with PBEsol, and then, with r²SCAN+rVV10, the best at each charge that the defect held. A relaxation stops, often at its first step in the second functional, once it is predicted to gain under 4 meV more in the first or 8 meV in the second, and that gain is counted. One that runs out of steps may have up to 50 meV left. The size correction (after Kumagai and Oba) uses a static permittivity of 3.9 to 5.6 by axis. Of two sites it is on the one that is lowest at a charge of +1, by 0.49 eV in PBEsol. Its other charges were started only there, and on another site its levels may differ.", "The remaining notes are on the crystal's structure and ground state.", "The gap in r²SCAN+rVV10 is typically 20 to 30% too narrow, by our tests."], "caution": "Some of these results are doubtful; see the notes after them.", "structure": {"cell": {"a": 9.405, "b": 15.651, "c": 8.78}, "sites": [["Zn", "4a", 0, 0, 0], ["C", "8e", 0.25, 0.0254, 0.25], ["C", "8e", 0.25, 0.1962, 0.25], ["C", "8f", 0, 0.1194, 0.7293], ["C", "16g", 0.1728, 0.15, 0.1445], ["N", "8f", 0, 0.1021, 0.86], ["N", "16g", 0.1672, 0.0645, 0.1482], ["H", "8e", 0.25, 0.2654, 0.25], ["H", "8e", 0.25, 0.4563, 0.25], ["H", "16g", 0.1129, 0.1814, 0.0553], ["Se", "8f", 0, 0.1435, 0.5339]], "relaxed_in": "r²SCAN+rVV10", "starting_structure": "a measured one from the Crystallography Open Database"}, "values": {"host_band_gap_eV": 3.03, "stable_charges": [1, 0, -1], "transition_levels": [{"charges": "+1/0", "above_valence_band_eV": 1.51, "below_conduction_band_eV": 1.53, "kind": "electron localised at the defect"}, {"charges": "0/-1", "above_valence_band_eV": null, "below_conduction_band_eV": null}], "formation_energy_with_fermi_level_at_valence_band_top_eV": {"+1": 0.24, "0": 1.75, "-1": 4.08}, "formation_energy_with_fermi_level_in_mid_gap_eV": 1.75, "growth_for_these_energies": {"chemical_potentials_from_elements_at_0_K_eV": {"S": -0.41, "N": -0.14}, "in_equilibrium_with": ["the phases into which the crystal would decompose, in its place", "elemental C", "solid NH₃ from the Materials Project", "solid ZnSe from the Materials Project", "solid C₃H₆N₆", "solid Zn(NH₃)₂Se₄ from the Materials Project", "solid ZnS from the Materials Project"]}, "unpaired_electrons": {"+1": 0, "0": 1, "-1": 0}, "capture_of_a_carrier": {"charge_before": 0, "captures": "hole", "zero_phonon_line_eV": 1.51, "relaxation_energy_eV": 1.01, "mean_phonon_energy_meV": 47, "huang_rhys_factor": null, "classical_barrier_to_nonradiative_capture_eV": 0.06, "emission_peak_if_radiative_eV": null, "emission_width_at_300_K_eV": null}}, "ground_state": {"method": "r²SCAN+rVV10", "program": "our DFT code", "energy_above_hull_meV_per_atom": 270, "magnetic_order": "none"}, "notes_on_the_results": {"notes": ["Aligned by the mean electrostatic potential, HSE06's valence-band top lies 0.35 eV below r²SCAN+rVV10's, and its conduction-band bottom 0.45 eV above r²SCAN+rVV10's, whose gap is 2.23 eV with the supercell's settings. Unless it is said below, a deep level stays put while those edges move, so its depth changes by that edge's shift.", "The formation energies and levels are from single points in our DFT code with r²SCAN+rVV10, at the same k-point, on the structures that VASP relaxed: the perfect cell's and the defect's at charges of +1, 0 and −1, and also as the trapped electron distorts it. The elements' energies are our DFT code's too, as the chemical potentials are. The structures, the spins, the orbitals that decide which states count and the relaxation that follows a capture are VASP's. So are r²SCAN's own gap and band edges above, and the energy by which the perfect crystal traps a carrier, which therefore compares only roughly with the energies here.", "At the level (+1/0) the electron is localised on and around one C (one with 1 S and 1 Se neighbours). Its energy is taken from the orbital that it fills, in the distorted cell with that orbital empty, since r²SCAN would spread it out, and moves with the conduction-band bottom from r²SCAN to HSE06. The level (0/−1) isn't settled, since if the localised electron comes out too deep, it comes out too near the conduction band. The crossing (+1/−1) doesn't depend on that, and lies 1.92 eV above the valence-band top.", "At a charge of +1, it has 1 C at 1.57 Å, where N had 1 C at 1.18 Å, and lies 0.7 Å off the site, and one Se atom has moved 1.3 Å off its site. At a charge of −1, it has 1 C at 1.70 Å, where N had 1 C at 1.18 Å, and lies 0.4 Å off the site, and one C atom has moved 1.3 Å off its site. At a charge of 0 the defect has the localised electron. 37% of its orbital is on one C, with 30% on one Se and 18% on one S nearby. The C's bond to S, of 1.57 Å, lengthens by 0.04 Å, and its bond to Se, of 1.68 Å, lengthens by 0.06 Å. The angle between those two bonds closes from 174° to 143°.", "By these energies the crystal can't form from H₂ and N₂ at 1000 K and 1 bar (−0.71 eV for H and −1.03 eV for N), so, of the growths that its competing phases allow, the one that needs the least of those gases is taken, whether or not it is the best. These energies put the crystal 270 meV per atom above its competing phases of other formulas, so it is taken as level with them, which narrows the chemical potentials' range or fixes them.", "At a charge of 0 the defect can capture a hole from the valence-band top, which frees 1.51 eV. The atoms then move, by 10.5 amu^½ Å in mass-weighted distance, and give 1.01 eV to phonons, so the emission peaks at 0.50 eV. Of that relaxation, 0.16 eV is the correction for the cell's size, mostly for the ions' polarisation beyond it. The motion and its forces are only those within the cell. By the forces that set off that motion, the phonons' mean energy is 47 meV, and so the Huang–Rhys factor is 21. That makes the band 0.51 eV wide at half its height in the cold, and 0.60 eV at 300 K. The two states' parabolas cross 0.06 eV up, which is the classical barrier to capture without light. Any error in HSE06's gap passes into these energies. Stiff modes rule the phonons' mean energy, and far softer ones the atoms' motion, so that Huang–Rhys factor can't be trusted. By these energies so much of what the capture frees goes to phonons that it would hardly give light, so its peak and width are only for information. The hole is taken from its band's edge, though by this method it first traps itself in this crystal, by 0.58 eV, which would lower the zero-phonon line by as much. In our tests in GaN, this method's emission peaks were 0.15 to 0.9 eV too low.", "By this method an electron also traps itself in the perfect crystal, by 0.31 eV, so no more than the rest of its depth binds it to the defect.", "These numbers aren't settled, and are only for information. Counted from the valence-band top, the runs put the level (0/−1) at 2.33 eV.", "No growth is in equilibrium with so unstable a crystal. Its own atoms' chemical potentials are on average 0.27 eV higher than those that are used, and one element's may be many times that, which would shift the formation energies, but not the levels. The supercell's shape and volume were held, and the strain around this S reaches its images, so the formation energies may be too high or too low.", "Only the nearest neighbours are listed, so longer bonds may be left out. HSE06 often makes so wide a gap too narrow, by a few tenths of an eV or, in the widest, by over 2 eV, so levels may lie further from one edge or both than is given, and one just inside the true gap may be missed. The edges' error also passes into the formation energies of charged states, and of those with a shallow or localised carrier.", "The remaining notes are on the crystal's structure and ground state.", "Its volume ends 6% smaller and its cell's b ends 6% shorter than in the measured structure from which it began. The calculation leaves out thermal and zero-point expansion."]}, "run_times": {"this_property": ["Our DFT code, r²SCAN single point (54 atoms, 16 k-points): 18 s on 4 vCPUs (AMD EPYC).", "Our DFT code, r²SCAN single point (54 atoms, 72 k-points): 13 s on 16 vCPUs (AMD EPYC).", "Our DFT code, r²SCAN single point with band energies, 3 runs (54 atoms): from 12 s (36 k-points, bands at 4 k-points) to 19 s (16 k-points, bands at 59 k-points) on 16 vCPUs (AMD EPYC), summing to 48 s.", "Our DFT code, HSE06 single point with band energies (54 atoms, 3×3×3 k-mesh, bands at 4 k-points): 4.2 min on 32 vCPUs (AMD EPYC).", "Our DFT code, r²SCAN DFPT Γ-point phonons, permittivity and Born charges with their ground state (54 atoms, 3×3×3 k-mesh, further k-points of its own for the field's response): 2.5 min on 16 vCPUs (AMD EPYC).", "pydefect, finite-size charge corrections, 24 runs: 2 to 5 s each on 4 vCPUs, summing to 76 s.", "Our DFT code, r²SCAN+rVV10 single point, 5 runs (108 atoms, 1 k-point): from 23 s (charged cell) to 48 s (spin-polarised) on 4 vCPUs (Intel Xeon), summing to 2.5 min.", "Our DFT code, r²SCAN+rVV10 single point with band energies, 2 runs (54 atoms, 36 k-points): 38 s (bands at 4 k-points) and 45 s (bands at 12 k-points) on 4 vCPUs (Intel Xeon).", "Its runs, timed or not, include those on the perfect crystal, and any on an element, but not those behind its hull of competing phases."]}}